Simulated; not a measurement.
{"formula": "Ag14AuIn", "space_group": "Amm2", "property": "orbital make-up of the electronic states", "method": {"name": "r²SCAN, with Löwdin's projections of the states", "program": "our DFT code", "known_error": "In our tests on 61 crystals, our DFT code and VASP agreed within 0.05 eV on a centre and 1 point on a share nine times in ten, but another choice of orbitals often changes a share by 10 to 60% of itself, and typically moves a centre by 0.1 eV, or by 0.3 for an early metal's d and 0.7 for a metal's p."}, "notes": ["Our DFT code projects the states on free atoms' orbitals, made orthogonal by Löwdin's method, and our own script averages over energy, so counts and shares are approximate.", "A shell's centre is the mean energy of the middle 80% of its filled states, over all its element's atoms, and its marks are the means around their 10% and 90% points. Its count includes its share of the bonds, so a formally empty shell has one too.", "Energies are from the Fermi level, and states are counted down to −12 eV, or −17 for In 5s and In 5p. A shell may have gaps between its marks, so its centre is a mean and needn't be a level. Weight in a distant band can pull a mark far out, and the centre too.", "Densities of states are of both spins, and are converged to about 5%, except beside narrow peaks and in dips. Those at the Fermi level are averaged over about 0.1 eV, so beside a steep edge they take in its tail.", "These states are calculated without spin–orbit coupling, which would split Au 5d and In 5p."], "caution": "Some of these results are doubtful; see the notes after them.", "values": {"filled_shells": {"Ag 4d": {"electrons_per_atom": 9.9, "centre_eV": -4.81, "lower_mark_eV": -6.2, "upper_mark_eV": -3.5}, "Au 5d": {"electrons_per_atom": 9.8, "centre_eV": -4.67, "lower_mark_eV": -6.3, "upper_mark_eV": -3.2}, "In 5s": {"electrons_per_atom": 1.4, "centre_eV": -6.13, "lower_mark_eV": -8.6, "upper_mark_eV": -1.3}, "In 5p": {"electrons_per_atom": 2.7, "centre_eV": -3.51, "lower_mark_eV": -6.6, "upper_mark_eV": -0.5}}, "states_at_the_fermi_level_per_eV_per_atom": 0.25, "mean_states_per_eV_per_atom_in_ranges_from_the_fermi_level": {"−1.5 to 0 eV": 0.25, "−0.3 to 0 eV": 0.23, "0 to 0.3 eV": 0.28, "0 to 1.5 eV": 0.27}, "shares_at_the_fermi_level_percent": {"Ag 4d": 13, "In 5p": 12, "In 5s": 2, "Au 5d": 2, "the rest": 72}, "states_at_the_fermi_level_per_eV_per_atom_of_its_element": {"Ag 4d": 0.038, "Au 5d": 0.063, "In 5s": 0.074, "In 5p": 0.48}}, "structure": {"cell": {"a": 9.54, "b": 5.805, "c": 10.147}, "sites": [["Ag", "2a", 0, 0, 0], ["Ag", "2a", 0, 0, 0.5004], ["Ag", "4c", 0.2464, 0, 0.1648], ["Ag", "4c", 0.2487, 0, 0.6657], ["Ag", "4d", 0, 0.2502, 0.2502], ["Ag", "4e", 0.5, 0.2492, 0.0807], ["Ag", "8f", 0.247, 0.2492, 0.9164], ["Au", "2b", 0.5, 0, 0.8315], ["In", "2b", 0.5, 0, 0.3302]], "relaxed_in": "r²SCAN", "starting_structure": "a calculated one from the Alexandria database"}, "ground_state": {"method": "r²SCAN", "program": "our DFT code", "energy_above_hull_meV_per_atom": 7, "magnetic_order": "none"}, "notes_on_the_results": {"notes": ["Within 1.5 eV of the Fermi level the density of states, per eV and atom and averaged over about 0.1 eV, is highest (0.32) at +0.30 eV. Within 1.5 eV of the Fermi level it is lowest (0.21) at −0.55 eV.", "The rest of the states lies in shells that aren't named, such as most elements' outer s, or in no orbital, as between the atoms. At the Fermi level it is so large that the named shells are a poor description. Most metals' empty p shells aren't projected on, so their neighbours' counts and shares take in part of that weight."]}, "run_times": {"this_property": ["Our DFT code, r²SCAN single point with density of states (16 atoms, 196 k-points, 1,183-point k-mesh for the density of states): 3.9 min on 16 vCPUs (Intel Xeon)."]}}